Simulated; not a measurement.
{"formula": "TiNb5Sn2", "space_group": "P-4m2", "property": "magnetic ground state among collinear orders", "method": {"name": "r²SCAN", "program": "dft", "known_error": "On metals with no moment on V to Ni or in an f shell in our tests, it told rightly whether a magnet has a net moment or is an antiferromagnet in 4 of 7, gave moments to 7 of 18 that have no magnetic order, and made weak magnets' moments several times too large. Its competing phases and elements may have used any of our builds. Put on one zero, their energies agreed within 0.13 meV per atom in nine of ten, but about one magnetic run in fifty ended in another state."}, "notes": ["The moments are spins alone, and a site's is that within a sphere whose radius is about 0.4 of its atom's shortest bond.", "The values with spin–orbit coupling rest on a further run, with no atom moved and the spins started along c. All the others leave it out."], "caution": "Some of these results are doubtful; see the notes after them.", "values": {"magnetic_order": "antiferromagnetic", "kind_of_order_is_decided_in_this_method": true, "net_moment_μB_per_formula_unit": 0.0, "site_moments_μB": {"Ti": [0.37, -0.37]}, "with_spin_orbit": {"sizes_of_spin_moments_μB": {"Ti": 0.39}}, "without_it_on_the_same_k_points": {"sizes_of_spin_moments_μB": {"Ti": 0.39}}, "list_of_orders": [{"order": "the ground state's order (spins opposed in all of the Ti–Ti pairs at 5.28 Å and all at 5.32 Å)", "energy_meV_per_magnetic_atom": -8.6}, {"order": "spins opposed in all of the Ti–Ti pairs at 5.28 Å and none at 5.32 Å (0.2 μB on Ti)", "energy_meV_per_magnetic_atom": -2.8}, {"order": "no moments", "energy_meV_per_magnetic_atom": 0}]}, "structure": {"cell": {"a": 5.273, "c": 5.336}, "sites": [["Ti", "1a", 0, 0, 0], ["Nb", "1d", 0, 0, 0.5], ["Nb", "4k", 0.246, 0.5, 0.2584], ["Sn", "2g", 0, 0.5, 0.7574]], "relaxed_in": "r²SCAN", "starting_structure": "a calculated one from the Open Quantum Materials Database"}, "ground_state": {"method": "r²SCAN", "program": "dft", "energy_above_hull_meV_per_atom": 23}, "notes_on_the_results": {"notes": ["By their coarse meshes of k-points, the list's energies can be several meV off.", "Spins are opposed in all of the Ti–Ti pairs at 5.27 Å and in all at 5.34 Å. The spins form alternating (111) layers, 3.1 Å apart. DFT often gives a metal weak moments that the real one lacks, so this one's may not be real.", "This is the lowest state found from 11 collinear starts. The list's distances and energies, per Ti, are from rougher runs with fewer k-points, on the structure relaxed from parallel spins. With the two compared states relaxed and with the full k-points, this state lies 12.6 meV per Ti below the state without moments."]}}